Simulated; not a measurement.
{"formula": "LiBC2O4F2·2H2O", "space_group": "P2_1/c", "property": "Bader charges", "method": {"name": "r²SCAN+rVV10, with Bader's analysis of the density", "program": "our DFT code", "known_error": "In our tests on over 100 crystals, our DFT code's and VASP's mean charges of an element differed by 0.01 e in the median, and by about 0.3 e at most, in perchlorates, where our DFT code's match a calculation with all the electrons."}, "notes": ["Sites are numbered by element in the order of the structure's list, and are given only where an element's atoms differ by 0.05 e or more.", "A Bader charge is not an oxidation state: in a salt it's usually smaller, and in an alloy it also counts how the atoms share the space.", "Our own script averages the atoms' charges, and gives any maximum of the density on a bond between two like atoms of a non-metal or metalloid to those atoms.", "The remaining notes are on the crystal's structure and ground state.", "The gap in r²SCAN+rVV10 is typically 20 to 30% too narrow, by our tests."], "values": {"mean_charges_e": {"Li": 0.91, "H": 0.63, "B": 2.47, "C": 1.75, "O": -1.28, "F": -0.85}, "charges_of_unlike_sites_e": {"O1": -1.26, "O2": -1.22, "O3": -1.34, "O4": -1.28, "O5": -1.34, "O6": -1.26}, "mean_basin_volumes_Å3": {"Li": 2.9, "H": 2.0, "B": 1.1, "C": 4.7, "O": 15.9, "F": 16.2}}, "structure": {"cell": {"a": 9.473, "b": 12.531, "c": 5.291, "beta": 106.06}, "sites": [["Li", "4e", 0.2028, 0.2488, 0.472], ["H", "4e", 0.0993, 0.0932, 0.184], ["H", "4e", 0.2649, 0.0725, 0.2174], ["H", "4e", 0.3396, 0.0951, 0.7714], ["H", "4e", 0.4406, 0.1945, 0.8485], ["B", "4e", 0.3326, 0.6181, 0.9694], ["C", "4e", 0.0904, 0.6576, 0.9351], ["C", "4e", 0.1475, 0.5778, 0.1614], ["O", "4e", 0.0335, 0.1923, 0.6344], ["O", "4e", 0.079, 0.5434, 0.3055], ["O", "4e", 0.1969, 0.679, 0.8303], ["O", "4e", 0.1944, 0.1285, 0.2152], ["O", "4e", 0.2828, 0.5522, 0.1671], ["O", "4e", 0.3392, 0.1719, 0.7933], ["F", "4e", 0.3772, 0.5537, 0.7948], ["F", "4e", 0.4424, 0.686, 0.0995]], "relaxed_in": "r²SCAN+rVV10", "starting_structure": "a calculated one from the Materials Project"}, "ground_state": {"method": "r²SCAN+rVV10", "program": "our DFT code", "energy_above_hull_meV_per_atom": 56, "magnetic_order": "none"}, "run_times": {"this_property": ["Our DFT code, r²SCAN+rVV10 single point with Bader charges (64 atoms, 60 k-points): 42 s on 16 vCPUs (AMD EPYC)."]}}